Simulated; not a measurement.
{"material": "TaMoN", "space_group": "P4/nmm (129)", "method": "Plane-wave PAW DFT in our DFT code, on a perfect, fully ordered crystal, which may really be disordered, or stable only at another pressure or temperature. The main method, r²SCAN, relaxed it at 0 K within its space group, and searched its primitive cell for a lower electronic or magnetic state. Its Fermi surface is in r²SCAN, PBEsol, LAK (the meta-GGA of Lebeda, Aschebrock and Kümmel), HSE06 and r²SCAN with spin–orbit coupling, all from that structure and any moments, with no further search. Spin–orbit coupling is left out unless it's named. The interpolated bands were cut into sheets at a row of energies, for a thermal mean at 295 K, and Chambers's formula was summed over the electrons' semiclassical orbits on them, without magnetic breakdown. Except in any section on phonons, the scattering isn't calculated. Every state is assumed to have either the same mean free path λ or the same relaxation time, whose size then cancels from the weak-field Hall coefficient. In r²SCAN, PBEsol, LAK and HSE06 the sheets are the program's coarser ones, since the run with the usual ones failed. The Hall tensors for assumed scattering in r²SCAN, PBEsol, LAK and HSE06, at 295 K, and any bands' parts of them, come instead from further runs, in which our own code summed the weak-field limit of Chambers's formula over the sheets' triangles, with no orbits. Those sheets were cut at the usual accuracy, though in LAK and HSE06 without the program's optional refinement.", "definitions": "The Hall tensor R is that of E = (R B) × J, and is negative for electrons. Its mean is a third of its trace. The Hall density is 1/|eR|, from that mean, and counts the carriers only for a single round pocket. ρλ is the resistivity times an equal path, and its mean is that of the mean conductivity. The Hall mobility is the size of the mean R over the mean resistivity, so in an anisotropic metal it mixes directions. It's left out where the anisotropy is extreme, or puts it above the mobility for every choice of axes. The ballistic conductance is per area of the named plane. x lies along a, y in the plane of a and b, and z at right angles to both.", "tests": "Our tests, as shares of a Hall tensor's largest component (or of 0.5e-10 m³/C, if that is more), for assumed scattering: in the main method, finer meshes and sheets moved about 4,000 metals' tensors at 0 K by a median 0.3%, about one in 100 by over 10%, and the worst by 56%. Our own sum over the triangles stands in for the orbits where the usual sheets failed, where ρλ differs over tenfold between directions, or where the tensors at 0 and 295 K lie very far apart. In PBEsol, VASP with BoltzTraP2 repeated 131 cells of up to 8 atoms within a median 2.5% for equal paths and 5% for equal times, though a tenth were over about 20% off, and the worst 73%. The finer settings moved the mean transverse magnetoresistance at 100 T nm by a median 0.3% of itself and up to 20%, where it's over 0.001%. HSE06's k-mesh is twice as coarse as the others', and neither it nor the phonons' meshes were tested.", "lab_check": "Our Hall coefficients missed their lab check, which was fixed beforehand for equal paths. In 15 nonmagnetic compounds at room temperature, two of them silicides and none an aluminide, the main method's differed from the measured ones by a median 59%, with one sign wrong, and 5 of 14 elements' signs were wrong too. For equal times the compounds' differed by 57%, with no sign wrong. With the phonons' own scattering they differed by 39%, with no sign wrong, in the 14 that gave a value. Most of the measurements are of films or were read off figures, and three doubtful ones were left out. Other studies of three of our worst misses, which we looked for only afterwards, differ from those used by up to tenfold and lie nearer to ours, so these figures may overstate our errors up to twofold.", "doubts": ["Some of these results are doubtful; see the notes after them."], "with_the_phonons'_scattering": {"method": "The linearised Boltzmann equation was solved at 295 K, at each functional's own 0 K lattice and without spin–orbit coupling, with harmonic phonons and their couplings from density-functional perturbation theory. It leaves out thermal expansion, anharmonicity, defects and all other scattering. The mean free path is ρλ over the resistivity, averaged over three axes.", "no_result": {"r²SCAN": "Its harmonic phonons have imaginary modes, of up to 3i meV, beside which the scattering has no converged value."}}, "Hall_coefficient_at_295_K_for_assumed_scattering_1e-10_m3_C": {"r²SCAN": {"equal_mean_free_paths": {"field along a": -3.65, "field along c": -1.49, "mean": -2.93}, "equal_relaxation_times": {"field along a": -1.13, "field along c": -1.23, "mean": -1.16}}, "PBEsol": {"equal_mean_free_paths": {"field along a": -3.33, "field along c": -1.41, "mean": -2.69}, "equal_relaxation_times": {"field along a": -0.98, "field along c": -1.21, "mean": -1.06}}, "LAK": {"equal_mean_free_paths": {"field along a": -3.47, "field along c": -1.43, "mean": -2.79}, "equal_relaxation_times": {"field along a": -1.04, "field along c": -1.2, "mean": -1.09}}, "HSE06": {"equal_mean_free_paths": {"field along a": -3.21, "field along c": -1.49, "mean": -2.63}, "equal_relaxation_times": {"field along a": -0.914, "field along c": -1.25, "mean": -1.03}}, "r²SCAN with spin–orbit coupling": {"equal_mean_free_paths": {"field along a": -2.31, "field along c": -0.971, "mean": -1.86}, "equal_relaxation_times": {"field along a": -0.262, "field along c": -0.956, "mean": -0.493}}}, "its_mean_for_equal_paths": {"sign": "All 5 methods with a value have it negative, though they share that assumption.", "range_across_methods_1e-10_m3_C": 1.07, "as_percent_of_their_mean_size": 41.0}, "from_that_mean": {"r²SCAN": {"sign": "as of electrons", "Hall_density_1e22_per_cm3": 2.13, "Hall_density_per_atom": 0.263, "Hall_mobility_for_each_nm_of_path_cm2_V_s": 2.22}, "PBEsol": {"sign": "as of electrons", "Hall_density_1e22_per_cm3": 2.32, "Hall_density_per_atom": 0.286, "Hall_mobility_for_each_nm_of_path_cm2_V_s": 2.06}, "LAK": {"sign": "as of electrons", "Hall_density_1e22_per_cm3": 2.24, "Hall_density_per_atom": 0.276, "Hall_mobility_for_each_nm_of_path_cm2_V_s": 2.08}, "HSE06": {"sign": "as of electrons", "Hall_density_1e22_per_cm3": 2.37, "Hall_density_per_atom": 0.292, "Hall_mobility_for_each_nm_of_path_cm2_V_s": 1.94}, "r²SCAN with spin–orbit coupling": {"sign": "as of electrons", "Hall_density_1e22_per_cm3": 3.35, "Hall_density_per_atom": 0.413, "Hall_mobility_for_each_nm_of_path_cm2_V_s": 1.35}}, "by_band_in_r²SCAN_for_equal_paths": {"about": "The bands near the Fermi level, upwards in energy, but for those with next to no part. Two that a screw axis sticks together on a face of the zone count as one.", "bands": [{"percent_of_the_conductivity": 69.4, "part_of_the_mean_Hall_coefficient_1e-10_m3_C": -0.36}, {"percent_of_the_conductivity": 30.6, "part_of_the_mean_Hall_coefficient_1e-10_m3_C": -2.56}, {"percent_of_the_conductivity": 0.0, "part_of_the_mean_Hall_coefficient_1e-10_m3_C": -0.009}]}, "magnetoresistance": {"about": "The rise of the resistivity in a field, in % and to no finer than 0.001, for equal paths. It depends only on the field times the path. A mean is over fields and currents along x, y and z. These values have no lab check.", "transverse_mean": {"r²SCAN": {"100 T nm": 1.4, "1000 T nm": 36.0}, "PBEsol": {"100 T nm": 1.3, "1000 T nm": 36.0}, "LAK": {"100 T nm": 1.3, "1000 T nm": 35.0}, "HSE06": {"100 T nm": 1.3, "1000 T nm": 34.0}, "r²SCAN with spin–orbit coupling": {"100 T nm": 0.75, "1000 T nm": 30.0}}, "longitudinal_mean": {"r²SCAN": {"100 T nm": 0.63, "1000 T nm": 6.6}, "PBEsol": {"100 T nm": 0.58, "1000 T nm": 5.8}, "LAK": {"100 T nm": 0.57, "1000 T nm": 6.0}, "HSE06": {"100 T nm": 0.59, "1000 T nm": 5.9}, "r²SCAN with spin–orbit coupling": {"100 T nm": 0.18, "1000 T nm": 4.1}}, "in_r²SCAN_at_100_T_nm": {"field along x": {"current along x": 0.12, "current along y": 0.62, "current along z": 2.5}, "field along y": {"current along x": 0.62, "current along y": 0.12, "current along z": 2.5}, "field along z": {"current along x": 0.97, "current along y": 0.97, "current along z": 1.6}}}, "Fermi_surface": {"r²SCAN": {"rho_lambda_1e-16_ohm_m2": {"along a": 9.29, "along c": 81.5, "mean": 13.2}, "mean_speed_1e5_m_s": 8.17, "ballistic_conductance_1e15_S_m2": {"(001)": 0.205, "(100)": 0.742, "(110)": 0.65, "(101)": 0.693, "(111)": 0.633}}, "PBEsol": {"rho_lambda_1e-16_ohm_m2": {"along a": 9.23, "along c": 75.9, "mean": 13.1}, "mean_speed_1e5_m_s": 8.03, "ballistic_conductance_1e15_S_m2": {"(001)": 0.215, "(100)": 0.748, "(110)": 0.654, "(101)": 0.699, "(111)": 0.637}}, "LAK": {"rho_lambda_1e-16_ohm_m2": {"along a": 9.43, "along c": 88.7, "mean": 13.4}, "mean_speed_1e5_m_s": 8.16, "ballistic_conductance_1e15_S_m2": {"(001)": 0.195, "(100)": 0.729, "(110)": 0.64, "(101)": 0.68, "(111)": 0.622}}, "HSE06": {"rho_lambda_1e-16_ohm_m2": {"along a": 9.52, "along c": 93.7, "mean": 13.6}, "mean_speed_1e5_m_s": 9.47, "ballistic_conductance_1e15_S_m2": {"(001)": 0.194, "(100)": 0.723, "(110)": 0.632, "(101)": 0.674, "(111)": 0.614}}, "r²SCAN with spin–orbit coupling": {"rho_lambda_1e-16_ohm_m2": {"along a": 9.66, "along c": 94.0, "mean": 13.8}, "mean_speed_1e5_m_s": 8.11, "ballistic_conductance_1e15_S_m2": {"(001)": 0.186, "(100)": 0.718, "(110)": 0.617, "(101)": 0.67, "(111)": 0.6}}}, "at_0_K": {"Hall_coefficient_1e-10_m3_C": {"r²SCAN": {"equal_mean_free_paths": {"field along a": -3.87, "field along c": -1.53, "mean": -3.09}, "equal_relaxation_times": {"field along a": -1.14, "field along c": -1.24, "mean": -1.17}}}, "largest_change_of_a_component_with_finer_meshes_and_sheets_in_r²SCAN": {"equal_mean_free_paths": {"1e-10_m3_C": 0.046, "percent_of_the_largest_component": 1.2}, "equal_relaxation_times": {"1e-10_m3_C": 0.013, "percent_of_the_largest_component": 1.0}}}, "copper_calculated_likewise": {"Hall_coefficient_at_295_K_1e-10_m3_C": {"with_the_phonons'_scattering": {"r²SCAN": -0.399, "PBEsol": -0.389, "RPBE": -0.477}, "equal_mean_free_paths": {"r²SCAN": -0.357, "PBEsol": -0.358, "LAK": -0.35, "HSE06": -0.375}, "equal_relaxation_times": {"r²SCAN": -0.452, "PBEsol": -0.453, "LAK": -0.444, "HSE06": -0.472}}, "transverse_magnetoresistance_at_100_T_nm_percent": {"r²SCAN": 0.027, "PBEsol": 0.027, "LAK": 0.027, "HSE06": 0.028}}, "structure_in_r²SCAN": {"conventional_cell": {"lengths_A": [3.0775, 3.0775, 7.8151], "angles_deg": [90.0, 90.0, 90.0]}, "primitive_vectors_A": [[3.0775, 0.0, 0.0], [0.0, 3.0775, 0.0], [0.0, 0.0, 7.8151]], "fractional_sites": [["Ta", 0.5, 0.0, 0.1664], ["Ta", 0.0, 0.5, 0.8336], ["Mo", 0.5, 0.0, 0.5969], ["Mo", 0.0, 0.5, 0.4031], ["N", 0.5, 0.0, 0.8767], ["N", 0.0, 0.5, 0.1233]]}, "notes_on_the_results": {"doubts": ["Its lattice has imaginary harmonic phonons at 295 K in r²SCAN, of up to 3i meV. Whether the real crystal keeps this structure wasn't calculated.", "In r²SCAN its ρλ differs 8.8-fold between directions, so a polycrystal's Hall coefficient can lie far from this mean."]}, "run_times": ["r²SCAN relaxation of the crystal, with a search for lower electronic states, in our DFT code (6 atoms): 75 s on 32 vCPUs (AMD EPYC).", "r²SCAN Fermi sheets at 295 K, with their orbits in a magnetic field, in our DFT code, in which at least one calculation stopped for want of memory: 78 s on 16 vCPUs (Intel Xeon).", "r²SCAN Fermi sheets at 295 K, with their orbits in a magnetic field, in our DFT code (6 atoms): 78 s on 16 vCPUs (AMD EPYC 9755).", "r²SCAN Fermi sheets at 0 K, with their orbits in a magnetic field, in our DFT code, 2 runs (6 atoms): 22 to 64 s each on 16 vCPUs (AMD EPYC, AMD EPYC 9755).", "PBEsol Fermi sheets at 295 K, with their orbits in a magnetic field, in our DFT code, in which at least one calculation stopped for want of memory: 42 s on 16 vCPUs (Intel Xeon).", "PBEsol Fermi sheets at 295 K, with their orbits in a magnetic field, in our DFT code (6 atoms): 18 s on 16 vCPUs (AMD EPYC 9R45).", "LAK Fermi sheets at 295 K, with their orbits in a magnetic field, in our DFT code, in which at least one calculation stopped for want of memory: 99 s on 16 vCPUs (AMD EPYC).", "LAK Fermi sheets at 295 K, with their orbits in a magnetic field, in our DFT code (6 atoms): 25 s on 16 vCPUs (AMD EPYC).", "HSE06 Fermi sheets at 295 K, with their orbits in a magnetic field, in our DFT code, in which at least one calculation stopped for want of memory: 111 s on 16 vCPUs (AMD EPYC).", "HSE06 Fermi sheets at 295 K, with their orbits in a magnetic field, in our DFT code (6 atoms): 77 s on 16 vCPUs (Intel Xeon).", "r²SCAN with spin–orbit coupling Fermi sheets at 295 K, with their orbits in a magnetic field, in our DFT code (6 atoms): 250 s on 16 vCPUs (Intel Xeon).", "r²SCAN phonons and their Hall coefficient, in our DFT code (6 atoms): 2,961 s on 32 vCPUs (AMD EPYC 9755).", "r²SCAN Fermi sheets at 295 K, for the sum over their triangles, in our DFT code (6 atoms): 139 s on 16 vCPUs (AMD EPYC).", "PBEsol Fermi sheets at 295 K, for the sum over their triangles, in our DFT code, 2 runs (6 atoms): 12 to 98 s each on 16 vCPUs (AMD EPYC).", "LAK Fermi sheets at 295 K, for the sum over their triangles, in our DFT code (6 atoms): 42 s on 16 vCPUs (Intel Xeon).", "HSE06 Fermi sheets at 295 K, for the sum over their triangles, in our DFT code (6 atoms): 69 s on 16 vCPUs (AMD EPYC)."]}